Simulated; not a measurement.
{"property": "core-level binding energies and their shifts (XPS)", "molecule": "SiHMe(OEt)2", "molecule_name": "diethoxy(methyl)silane", "structure_from": "One conformer of a single free molecule, which r²SCAN+rVV10 in our DFT code relaxed from the learned potential OrbMol's. Some such vapours are largely dimers, and some of these compounds may never have been made.", "definition": "A binding energy is the energy that takes one electron out of that atom's core shell, with the other electrons relaxed and the nuclei held, as in the main line of an X-ray photoelectron spectrum (XPS). It counts from the vacuum level. A shift is this line less the other, so that a positive one is a higher binding energy. Its initial-state part is the change in the depth of the shell's Kohn–Sham level without a hole, and its final-state part is the rest, which is negative where the hole is better screened. Satellites, multiplets and vibrations are left out.", "method": "Plane-wave PAW DFT in VASP 6.6.1, in r²SCAN, HSE06, RPBE and PBEsol, all on that one structure, with a cutoff of 450 eV, real-space projectors, Gaussian smearing of 0.05 eV and a cube 18 Å wide, with the Coulomb kernel cut off. The PAW files are Si_GW, H, C and O. Each energy is the difference of two self-consistent total energies, with and without the hole (ΔSCF). The hole is spherical and has no spin, and the rest of the core is frozen. The runs have no spin. The electron leaves the molecule. With a hole the bands' fillings are held, with few or no empty bands, so VASP's warnings of too few bands and of their order are expected. The energy is minimised until a step gains under 3 meV, or for at most 40 steps (twice, if those still gain over 30), in PBEsol from the ground state's orbitals, and then in each other functional from the last one's. That aims at the state which grows out of the ground state, though where the hole pulls an empty level down, electrons can drift into it. Charges are Bader's, from critic2, and count the hole's own. They're only a rough guide to a shift, since a hole makes its atom's basin swell, and the border between two atoms of one element moves easily.", "scale": "The calculation gives only differences, so each functional is made to match one measured line of each element, which no shift depends on: Si 2p3/2 at 107.1 eV in SiH4 gas (our estimate from the 107.3 eV that Ozaki et al., 2016 give for Si 2p, which we take for the doublet's centre); C 1s at 290.84 eV in CH4 gas (as given by Wang and Chong, 2025); O 1s at 539.9 eV in H2O gas (as given by Ozaki et al., 2016).", "known_errors": "Our lab check was on free molecules. r²SCAN missed 90 measured shifts between two gases or two atoms of one by 0.14 eV on average, or 7% of their mean size (HSE06 by 0.16 eV, RPBE by 0.21 eV and PBEsol by 0.17 eV), and by 0.8 at most, and had the right sign in 86 of the 86 of 0.2 eV or more. That met our own marks. On the molecules by which we chose the PAW files, r²SCAN's shifts differed on average from those of all-electron PySCF, whose whole core relaxes, by 0.18 eV for Si (7%; 6 molecules; 0.11 eV in the final-state part alone), 0.05 eV for C (1%; 10 molecules; 0.03 eV in the final-state part alone) and 0.03 eV for O (2%; 8 molecules; 0.05 eV in the final-state part alone). A line also depends on its structure: bonds 0.02 Å shorter moved one molecule's Hf 4f by 0.22 eV.", "lines": [{"line": "Si 2p3/2", "atom": "Si1", "which_is": "Si bonded to H, 2 O and C", "atoms_like_it_with_itself": 1, "bond_lengths_ang": {"H": [1.48], "O": [1.64, 1.64], "C": [1.85]}, "binding_energy_eV": {"r²SCAN": 106.97, "HSE06": 107.0, "RPBE": 106.84, "PBEsol": 106.9}, "shifts": [{"from": "free SiH4's Si bonded to 4 H", "eV": {"r²SCAN": -0.13, "HSE06": -0.1, "RPBE": -0.26, "PBEsol": -0.2}, "initial-state_part_in_r²SCAN_eV": 0.16, "final-state_part_in_r²SCAN_eV": -0.29}], "in_r²SCAN": {"bader_charge_without_and_with_the_hole_e": [2.97, 2.62]}}, {"line": "C 1s", "atom": "C2", "which_is": "C bonded to 3 H and Si", "atoms_like_it_with_itself": 1, "bond_lengths_ang": {"H": [1.09, 1.09, 1.09], "Si": [1.85]}, "binding_energy_eV": {"r²SCAN": 290.02, "HSE06": 290.04, "RPBE": 289.99, "PBEsol": 290.08}, "shifts": [{"from": "free CH4's C bonded to 4 H", "eV": {"r²SCAN": -0.82, "HSE06": -0.8, "RPBE": -0.85, "PBEsol": -0.76}, "initial-state_part_in_r²SCAN_eV": -0.04, "final-state_part_in_r²SCAN_eV": -0.78}], "in_r²SCAN": {"bader_charge_without_and_with_the_hole_e": [-0.77, -1.41]}}, {"line": "C 1s", "atom": "C3", "which_is": "C bonded to 3 H and C", "atoms_like_it_with_itself": 2, "bond_lengths_ang": {"H": [1.09, 1.09, 1.09], "C": [1.51]}, "binding_energy_eV": {"r²SCAN": 290.62, "HSE06": 290.63, "RPBE": 290.58, "PBEsol": 290.64}, "shifts": [{"from": "free CH4's C bonded to 4 H", "eV": {"r²SCAN": -0.22, "HSE06": -0.21, "RPBE": -0.26, "PBEsol": -0.2}, "initial-state_part_in_r²SCAN_eV": 0.29, "final-state_part_in_r²SCAN_eV": -0.51}], "in_r²SCAN": {"bader_charge_without_and_with_the_hole_e": [0.07, -1.11]}}, {"line": "C 1s", "atom": "C4", "which_is": "C bonded to 2 H, O and C", "atoms_like_it_with_itself": 2, "bond_lengths_ang": {"H": [1.1, 1.1], "O": [1.43], "C": [1.51]}, "binding_energy_eV": {"r²SCAN": 292.15, "HSE06": 292.18, "RPBE": 292.03, "PBEsol": 292.13}, "shifts": [{"from": "free CH4's C bonded to 4 H", "eV": {"r²SCAN": 1.31, "HSE06": 1.34, "RPBE": 1.19, "PBEsol": 1.29}, "initial-state_part_in_r²SCAN_eV": 1.99, "final-state_part_in_r²SCAN_eV": -0.68}], "in_r²SCAN": {"bader_charge_without_and_with_the_hole_e": [0.55, -0.58]}}, {"line": "O 1s", "atom": "O5", "which_is": "O bonded to C and Si", "atoms_like_it_with_itself": 2, "bond_lengths_ang": {"C": [1.43], "Si": [1.64]}, "binding_energy_eV": {"r²SCAN": 537.61, "HSE06": 537.59, "RPBE": 537.51, "PBEsol": 537.71}, "shifts": [{"from": "free H2O's O bonded to 2 H", "eV": {"r²SCAN": -2.29, "HSE06": -2.31, "RPBE": -2.39, "PBEsol": -2.19}, "initial-state_part_in_r²SCAN_eV": -0.41, "final-state_part_in_r²SCAN_eV": -1.88}], "in_r²SCAN": {"bader_charge_without_and_with_the_hole_e": [-1.39, -0.78]}}], "agreement_of_the_functionals": {"shifts_whose_sign_they_agree_on": 4, "shifts_whose_sign_they_disagree_on": 0, "other_shifts_within_0.1_eV_of_zero_in_one_or_more": 1, "their_mean_span": "0.13 eV, or 14% of the shifts' mean size"}, "structure": {"about": "In Å. The atoms with lines are numbered.", "atoms": ["Si1 0.00 0.00 0.00", "C2 -1.10 -0.35 -1.44", "C3 3.45 -1.92 0.26", "C4 2.36 -1.01 0.77", "O5 -0.75 -0.23 1.44", "H 0.46 1.41 0.06", "H -0.58 -0.14 -2.38", "H -2.01 0.25 -1.41", "H -1.39 -1.40 -1.46", "O 1.28 -1.01 -0.16", "H 4.29 -1.95 0.97", "H 3.82 -1.58 -0.70", "H 3.07 -2.94 0.14", "H 2.00 -1.35 1.75", "H 2.74 0.01 0.90", "C -1.65 -1.47 3.28", "C -1.35 -1.47 1.80", "H -2.33 -0.65 3.52", "H -0.74 -1.35 3.85", "H -2.13 -2.41 3.57", "H -0.68 -2.30 1.54", "H -2.28 -1.61 1.22"]}, "run_times": ["the ground state of a molecule in VASP, in PBEsol and then RPBE and then r²SCAN and then HSE06 (22 atoms): 365 s on 16 vCPUs (AMD EPYC).", "a core hole of a molecule in VASP, in PBEsol and then RPBE and then r²SCAN and then HSE06, 5 runs (22 atoms): 207 to 367 s each on 16 vCPUs (AMD EPYC, Intel Xeon)."]}